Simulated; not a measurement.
{"formula": "La3BO3N2", "space_group": "Pnma", "property": "elastic stiffness", "method": {"name": "r²SCAN, from the stresses under strains of about 1% with the atoms relaxed, at 0 K", "program": "dft", "known_error": "In our tests of r²SCAN on semiconductors and insulators without moments, the bulk modulus was typically 6% from the measured one (167 crystals), and the shear modulus 4%, mostly too high (57)."}, "notes": ["The constants are the independent ones, in Voigt's notation, with x along a and y in the plane of a and b.", "The first three moduli are a polycrystal's, as Hill's means of Reuss's and Voigt's bounds, and they give the sound speeds and the Debye temperature. The hydrostatic bulk modulus is a single crystal's, in the limit of zero pressure. The minimum conductivity is Cahill's estimate of what vibrations alone would carry in the same solid fully disordered, at high temperature, and isn't the crystal's.", "An elastically stable crystal can still have unstable vibrations.", "The remaining notes are on the crystal's structure and ground state.", "The gap in r²SCAN is typically 20 to 30% too narrow, by our tests."], "structure": {"cell": {"a": 12.721, "b": 3.706, "c": 11.029}, "sites": [["La", "4c", 0.1146, 0.25, 0.1101], ["La", "4c", 0.1275, 0.25, 0.7253], ["La", "4c", 0.3844, 0.25, 0.9172], ["B", "4c", 0.2902, 0.25, 0.4181], ["O", "4c", 0.4032, 0.25, 0.4211], ["O", "4c", 0.4464, 0.25, 0.7102], ["O", "4c", 0.4668, 0.25, 0.1102], ["N", "4c", 0.2329, 0.25, 0.5319], ["N", "4c", 0.2384, 0.25, 0.3002]], "relaxed_in": "r²SCAN", "starting_structure": "a calculated one from the Materials Project"}, "values": {"bulk_modulus_GPa": 133, "shear_modulus_GPa": 56.8, "young_modulus_GPa": 149, "poisson_ratio": 0.31, "elastically_stable": true, "elastic_constants_GPa": {"C11": 198, "C12": 93.3, "C13": 108, "C22": 222, "C23": 80.9, "C33": 213, "C44": 53.6, "C55": 75.4, "C66": 44.2}, "density_g_per_cm3": 6.43, "hydrostatic_bulk_modulus_GPa": 133, "bulk_modulus_bounds_GPa": [133, 133], "shear_modulus_bounds_GPa": [55.5, 58.0], "universal_anisotropy_index": 0.23, "bulk_over_shear_modulus": 2.34, "young_moduli_along_x_y_z_GPa": [130, 172, 149], "linear_compressibilities_along_x_y_z_per_TPa": [2.5, 2.56, 2.46], "longitudinal_sound_speed_km_per_s": 5.7, "transverse_sound_speed_km_per_s": 2.97, "mean_sound_speed_km_per_s": 3.32, "debye_temperature_K": 406, "minimum_lattice_thermal_conductivity_W_per_m_K": 1.1}, "ground_state": {"method": "r²SCAN", "program": "dft", "energy_above_hull_meV_per_atom": 7, "magnetic_order": "none"}, "run_times": {"this_property": ["r²SCAN relaxation in a fixed cell for the elastic constants, 5 runs (36 atoms, 40 k-points): from 26 s (5 steps) to 45 s (6 steps) on 16 vCPUs, summing to 3.2 min.", "r²SCAN relaxation in a fixed cell for the elastic constants (36 atoms, 40 k-points, 6 steps): 5 s on one H100 GPU.", "r²SCAN relaxation in a fixed cell for the elastic constants (36 atoms, 40 k-points, 6 steps): 2.4 min on 4 vCPUs (Intel Xeon 6975P-C).", "Together these used 61 vCPU-minutes and 5 s of an H100."]}}